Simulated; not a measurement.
{"material": "In on AlAs(110)", "family": "semiconductors under one contact", "design": {"semiconductor": "AlAs", "face": "(110)", "contact": "In"}, "name": "In on AlAs(110)", "semiconductor": "AlAs", "semiconductor_face": "(110)", "contact": "In", "contact_structure": "body-centred tetragonal", "contact_space_group": "I4/mmm", "spin": "none, so any magnetic order is left out", "terminating_element": null, "segregated_element": null, "method": "Periodic cells of alternating semiconductor and contact, each with two interfaces and its own orientation of the contact, which takes the strain. The learned potential PET-MAD chose each cell's endings and arrangement. Our DFT code then relaxed all but the semiconductor's middle in r²SCAN (PAW, 480 eV). A barrier joins r²SCAN's Fermi level to the bulk's HSE06 band edges through the electrostatic potential in that middle, with spin–orbit coupling in the valence edge. It and the interface energy are means of the cell's two interfaces. The interface energy is against the bulk semiconductor and the strained contact, whose strain energy is the learned potential's, at the chemical potentials given, which are in the middle of any range that is left free, and against the pure element for any added atoms. That with no reservoir has each cell at the potentials that favour it least, of those that the two crystals allow. A relaxation has settled once its forces are under 0.12 eV/Å and the next step promises under 0.03 eV, or once they are under 0.35 eV/Å and two steps have gained under 0.03 eV.", "check_against_measurements": {"summary": "The calculated electron barriers were compared with 84 published values, for cleanly laid metals and a few silicides on 16 semiconductors, and their difference between two semiconductors under one contact was 0.42 eV off (root mean square), or 0.38 eV without two partly finished cases. Diamond, SiC, GaN and ZnO were then set aside, as their barriers had been 0.6 to 1.2 eV off in separate checks of changing the contact, and on the other eleven it was 0.30 eV off, against 0.58 eV for predicting none, with barriers that were 0.16 eV too low on average, and nearly 0.4 eV on ZnS, ZnTe and CdTe. The difference between two contacts on one III–V crystal was worse than predicting none, and so was that between two nitrides or other such compounds on Si or Ge. On Ge, counting a later comparison, six of the seven contacts that were calculated under 0.35 eV measure 0.49 to 0.60. The ordered alloys, InAs, GaSb, AlSb, AlP, BP, BAs, BeTe, CdSe, the polar faces of CdS, compound contacts on any of these but Si and Ge, hole barriers, interface energies and the effect of changing the face are unchecked.", "properties": {"electron barrier": {"bar": "missed, with an error in a change of 0.42 eV, against a bar of 0.40 and 1.50 for predicting no change, once two partly finished cases are counted", "least_change_taken_as_resolved": "0.45 eV"}}, "failed": {"a barrier's change between two contacts on one III–V crystal": "an error in a change of 0.22 eV, against a bar of 0.40 and 0.17 for predicting no change", "a barrier's change between two nitrides or other such compounds on Si or Ge": "an error in a change of 0.36 eV, against a bar of 0.40 and 0.26 for predicting no change"}}, "notes": ["arsenic's chemical potential is against its layers as r²SCAN relaxed them, which lie much further apart than in grey arsenic", "every interface is clean and at 0 K; the search lets the outer 3 to 4 Å of each crystal mix, which for a reactive metal can take up most or all of the contact, as that may be only 11 Å thick", "the search is short and can miss the lowest arrangement, and the barriers have no image lowering or band bending", "the k-mesh is shifted to leave out the zone's centre, so states at a band's very edge aren't sampled; a negative barrier means that the Fermi level lies in the band, and its size is rough", "VASP supplied the band edges' small steps from the k-mesh to the true extrema, and the spin–orbit shift"], "caution": "Some of these results are doubtful; see the notes after them.", "electron_barrier_eV": 1.15, "hole_barrier_eV": 0.85, "hse06_band_gap_eV": 1.99, "interface_energy_J_per_m2": 0.38, "interface_energy_with_no_reservoir_J_per_m2": 0.8, "values_are": "means over the cells", "cells_without_a_result": 0, "barrier_standard_error_eV": 0.07, "barrier_standard_error_is": "from the 0.14 eV by which such a contact's cells usually scatter", "chemical_potentials_against_the_elements_eV": {"Al": -0.63, "As": -0.63, "In": 0.0}, "cells": [{"contact_face": "(110)", "contact_strains_percent": [4.7, -5.2], "area_angstrom2": 45.6, "formula": "Al22As26In26", "electron_barrier_eV": 1.16, "hole_barrier_eV": 0.83, "interface_energy_J_per_m2": 0.36, "k_mesh": [4, 4, 1], "largest_force_eV_per_angstrom": 0.056, "relaxation_settled": true, "thickest_mixed_layer_angstrom": 0.1, "contact_atoms": 26, "contact_atoms_over_3.6_angstrom_from_the_semiconductors": 18, "structure_from_the_learned_potential": {"lattice_angstrom": [[4.014, 5.676, 0.0], [-4.014, 5.676, 0.0], [3.145, -0.807, 40.036]], "species": ["In", "In", "In", "In", "In", "In", "In", "In", "In", "As", "As", "As", "As", "Al", "Al", "Al", "Al", "As", "As", "Al", "As", "Al", "As", "Al", "As", "Al", "As", "Al", "As", "Al", "As", "Al", "As", "Al", "As", "Al", "As", "Al", "As", "Al", "As", "Al", "As", "Al", "As", "Al", "As", "As", "As", "Al", "Al", "Al", "Al", "As", "As", "As", "As", "In", "In", "In", "In", "In", "In", "In", "In", "In", "In", "In", "In", "In", "In", "In", "In", "In"], "cartesian_positions_angstrom": [[-0.171, 0.644, -17.08], [0.995, 5.056, -16.638], [-0.754, 8.726, -16.324], [-1.942, 4.419, -16.166], [2.015, 7.514, -14.862], [-0.486, 6.214, -14.107], [-3.447, 6.328, -14.05], [-2.018, 8.437, -12.371], [2.024, 8.552, -12.139], [-0.03, 10.158, -12.217], [0.039, 4.508, -12.148], [-2.007, 7.104, -10.043], [2.018, 7.07, -9.982], [0.01, 11.348, -10.054], [-0.002, 5.695, -10.018], [-2.006, 8.515, -8.031], [2.01, 8.528, -8.01], [0.0, 9.932, -8.042], [0.002, 4.258, -8.03], [0.0, 0.0, -6.021], [-2.007, 7.095, -6.021], [0.0, 5.676, -6.021], [2.007, 7.095, -6.021], [2.007, 2.838, -4.014], [0.0, 9.934, -4.014], [2.007, 8.514, -4.014], [0.0, 4.257, -4.014], [0.0, 0.0, -2.007], [-2.007, 7.095, -2.007], [0.0, 5.676, -2.007], [2.007, 7.095, -2.007], [-2.007, 8.514, 0.0], [0.0, 9.934, 0.0], [-2.007, 2.838, 0.0], [0.0, 4.257, 0.0], [0.0, 0.0, 2.007], [-2.007, 7.095, 2.007], [0.0, 5.676, 2.007], [2.007, 7.095, 2.007], [2.007, 2.838, 4.014], [0.0, 9.934, 4.014], [-2.007, 2.838, 4.014], [0.0, 4.257, 4.014], [0.0, 0.0, 6.021], [-2.007, 7.095, 6.021], [0.0, 5.676, 6.021], [2.007, 7.095, 6.021], [-0.001, 4.251, 8.025], [-0.006, 9.938, 8.046], [2.0, 8.527, 8.015], [-2.009, 8.514, 8.03], [-0.009, 5.676, 10.017], [0.001, 11.365, 10.055], [1.998, 7.074, 9.992], [-2.003, 7.099, 10.035], [0.014, 4.464, 12.148], [-0.056, 10.198, 12.22], [1.951, 8.541, 12.169], [-2.012, 8.429, 12.357], [-3.339, 6.259, 14.113], [-0.368, 6.328, 14.001], [2.183, 7.519, 14.915], [-1.872, 4.539, 16.147], [-0.476, 8.505, 16.486], [1.252, 4.876, 16.297], [0.606, 1.82, 17.033], [0.193, 10.474, 18.825], [-0.922, 6.075, 18.607], [1.941, 7.146, 18.422], [1.286, 3.825, 19.399], [-0.457, 7.985, 21.063], [-1.552, 3.554, 20.594], [1.808, 5.732, 21.661], [0.636, 1.18, 21.238]]}, "structure_relaxed_in_r2scan": {"lattice_angstrom": [[4.014, 5.676, 0.0], [-4.014, 5.676, 0.0], [2.812, -1.109, 40.143]], "species": ["In", "In", "In", "In", "In", "In", "In", "In", "In", "As", "As", "As", "As", "Al", "Al", "Al", "Al", "As", "As", "Al", "As", "Al", "As", "Al", "As", "Al", "As", "Al", "As", "Al", "As", "Al", "As", "Al", "As", "Al", "As", "Al", "As", "Al", "As", "Al", "As", "Al", "As", "Al", "As", "As", "As", "Al", "Al", "Al", "Al", "As", "As", "As", "As", "In", "In", "In", "In", "In", "In", "In", "In", "In", "In", "In", "In", "In", "In", "In", "In", "In"], "cartesian_positions_angstrom": [[-0.034, 0.806, -17.09], [1.051, 5.294, -16.769], [-1.014, 8.68, -16.15], [-2.022, 4.469, -16.239], [2.05, 7.596, -14.856], [-0.414, 6.074, -14.147], [-3.413, 6.293, -14.084], [-2.03, 8.37, -12.363], [1.961, 8.55, -12.126], [-0.086, 10.159, -12.211], [0.03, 4.442, -12.11], [-2.017, 7.064, -10.008], [1.997, 7.056, -9.964], [-0.01, 11.336, -10.049], [-0.011, 5.671, -10.002], [-2.01, 8.508, -8.032], [2.001, 8.522, -8.012], [-0.007, 9.926, -8.037], [-0.002, 4.242, -8.017], [0.0, 0.0, -6.021], [-2.007, 7.095, -6.021], [0.0, 5.676, -6.021], [2.007, 7.095, -6.021], [2.007, 2.838, -4.014], [0.0, 9.934, -4.014], [2.007, 8.514, -4.014], [0.0, 4.257, -4.014], [0.0, 0.0, -2.007], [-2.007, 7.095, -2.007], [0.0, 5.676, -2.007], [2.007, 7.095, -2.007], [-2.007, 8.514, 0.0], [0.0, 9.934, 0.0], [-2.007, 2.838, 0.0], [0.0, 4.257, 0.0], [0.0, 0.0, 2.007], [-2.007, 7.095, 2.007], [0.0, 5.676, 2.007], [2.007, 7.095, 2.007], [2.007, 2.838, 4.014], [0.0, 9.934, 4.014], [-2.007, 2.838, 4.014], [0.0, 4.257, 4.014], [0.0, 0.0, 6.021], [-2.007, 7.095, 6.021], [0.0, 5.676, 6.021], [2.007, 7.095, 6.021], [0.013, 4.261, 8.022], [0.008, 9.933, 8.037], [2.021, 8.533, 8.008], [-1.999, 8.523, 8.018], [0.014, 5.716, 9.995], [0.027, 11.354, 10.043], [2.037, 7.082, 9.969], [-1.996, 7.099, 9.99], [0.079, 4.514, 12.12], [-0.042, 10.152, 12.204], [2.039, 8.577, 12.142], [-2.029, 8.384, 12.358], [-3.376, 6.26, 14.059], [-0.384, 6.267, 14.066], [2.158, 7.539, 14.87], [-1.855, 4.549, 16.138], [-0.397, 8.408, 16.543], [1.435, 4.883, 16.315], [0.59, 1.915, 16.869], [0.171, 10.571, 18.834], [-0.975, 6.076, 18.604], [1.991, 7.238, 18.432], [1.263, 3.923, 19.355], [-0.501, 7.798, 21.126], [-1.678, 3.501, 20.696], [1.739, 5.61, 21.716], [0.51, 1.325, 21.459]]}}, {"contact_face": "(110)", "contact_strains_percent": [5.0, -5.4], "area_angstrom2": 68.4, "formula": "Al40As46In37", "electron_barrier_eV": 1.16, "hole_barrier_eV": 0.84, "interface_energy_J_per_m2": 0.36, "rough_electron_barriers_at_the_semiconductors_upper_and_lower_faces_from_the_field_in_its_middle_eV": [1.08, 1.23], "k_mesh": [4, 4, 1], "largest_force_eV_per_angstrom": 0.075, "relaxation_settled": true, "thickest_mixed_layer_angstrom": 2.4, "contact_atoms": 37, "contact_atoms_over_3.6_angstrom_from_the_semiconductors": 23, "structure_from_the_learned_potential": {"lattice_angstrom": [[4.014, 5.676, 0.0], [-8.028, 5.676, 0.0], [0.041, 3.968, 44.001]], "species": ["In", "In", "In", "In", "In", "In", "In", "In", "In", "In", "In", "As", "As", "As", "In", "In", "Al", "Al", "Al", "As", "As", "As", "As", "As", "As", "Al", "Al", "Al", "Al", "Al", "Al", "As", "As", "As", "Al", "As", "Al", "As", "Al", "As", "Al", "As", "Al", "As", "Al", "As", "Al", "As", "Al", "As", "Al", "As", "Al", "As", "Al", "As", "Al", "As", "Al", "As", "Al", "As", "Al", "As", "Al", "As", "Al", "As", "Al", "As", "Al", "As", "Al", "As", "Al", "As", "As", "As", "As", "Al", "Al", "Al", "Al", "Al", "Al", "As", "As", "As", "As", "As", "Al", "Al", "Al", "As", "Al", "As", "In", "As", "As", "In", "In", "In", "As", "In", "In", "In", "In", "In", "In", "In", "In", "In", "In", "In", "In", "In", "In", "In", "In", "In", "In", "In", "In"], "cartesian_positions_angstrom": [[1.507, 5.02, -18.707], [-5.86, 5.137, -18.632], [0.608, 8.007, -18.393], [-1.464, 5.88, -17.802], [-4.058, 7.346, -18.081], [-0.289, 1.545, -17.971], [-4.145, 9.969, -16.716], [-2.076, 3.616, -15.979], [-1.195, 9.16, -16.121], [1.041, 3.424, -16.05], [-3.974, 5.642, -14.373], [-1.951, 7.354, -14.25], [-6.0, 7.342, -14.241], [-2.024, 1.659, -14.154], [0.006, 5.594, -14.255], [-3.997, 11.362, -14.198], [-1.968, 8.536, -12.077], [-6.021, 8.493, -12.065], [-2.027, 2.857, -12.017], [-4.001, 4.307, -12.038], [-4.012, 9.896, -12.011], [0.004, 4.227, -11.984], [-1.993, 7.105, -10.065], [2.008, 7.087, -10.034], [-6.022, 7.087, -10.048], [-4.006, 5.695, -10.03], [-4.012, 11.348, -10.031], [0.002, 5.678, -10.016], [-2.001, 8.515, -8.039], [-6.02, 8.51, -8.035], [-2.006, 2.838, -8.027], [-4.008, 4.26, -8.03], [-4.013, 9.928, -8.026], [0.002, 4.252, -8.019], [-4.014, 5.676, -6.021], [-2.007, 7.095, -6.021], [-8.028, 5.676, -6.021], [-6.021, 7.095, -6.021], [0.0, 5.676, -6.021], [-2.007, 1.419, -6.021], [-2.007, 8.514, -4.014], [-4.014, 4.257, -4.014], [-6.021, 8.514, -4.014], [-4.014, 9.934, -4.014], [-2.007, 2.838, -4.014], [0.0, 4.257, -4.014], [-4.014, 5.676, -2.007], [-2.007, 7.095, -2.007], [0.0, 0.0, -2.007], [-6.021, 7.095, -2.007], [0.0, 5.676, -2.007], [-2.007, 1.419, -2.007], [-2.007, 8.514, 0.0], [-4.014, 4.257, 0.0], [-6.021, 8.514, 0.0], [-4.014, 9.934, 0.0], [-2.007, 2.838, 0.0], [0.0, 4.257, 0.0], [-4.014, 5.676, 2.007], [-2.007, 7.095, 2.007], [-8.028, 5.676, 2.007], [-6.021, 7.095, 2.007], [0.0, 5.676, 2.007], [-2.007, 1.419, 2.007], [-2.007, 8.514, 4.014], [-4.014, 4.257, 4.014], [2.007, 2.838, 4.014], [-4.014, 9.934, 4.014], [-2.007, 2.838, 4.014], [0.0, 4.257, 4.014], [-4.014, 5.676, 6.021], [-2.007, 7.095, 6.021], [-8.028, 5.676, 6.021], [-6.021, 7.095, 6.021], [0.0, 5.676, 6.021], [-2.007, 1.419, 6.021], [-0.009, 4.249, 8.018], [-4.012, 4.258, 8.032], [-4.014, 9.931, 8.036], [-2.008, 8.516, 8.036], [-6.023, 8.514, 8.029], [-2.012, 2.833, 8.023], [-0.027, 5.677, 10.012], [-4.008, 5.684, 10.032], [-4.015, 11.347, 10.049], [1.991, 7.066, 10.016], [-6.017, 7.088, 10.04], [-2.014, 7.116, 10.072], [-0.034, 4.211, 11.962], [-3.999, 4.257, 12.032], [-6.044, 8.533, 12.023], [-2.029, 2.795, 12.014], [-1.987, 8.555, 12.082], [-4.019, 9.944, 12.091], [-4.049, 11.438, 14.047], [-1.933, 7.29, 14.188], [-4.038, 5.788, 14.19], [1.999, 7.147, 14.086], [-6.168, 7.289, 14.13], [-0.048, 5.464, 14.285], [-1.554, 3.274, 15.98], [1.43, 3.423, 16.09], [-3.845, 4.574, 16.541], [-1.612, 8.285, 16.612], [-3.852, 10.423, 16.605], [-0.715, 1.635, 18.269], [-5.679, 6.326, 18.095], [-0.429, 6.456, 18.558], [1.835, 4.534, 18.804], [-3.651, 8.309, 18.837], [-2.639, 4.484, 19.104], [-7.155, 7.109, 20.846], [-2.082, 7.081, 21.131], [-0.097, 4.416, 21.45], [-4.76, 9.927, 21.437], [-1.452, 10.036, 20.401], [1.378, 7.569, 20.823], [0.011, 2.234, 23.696], [-4.586, 7.436, 23.066], [-3.173, 4.5, 22.56], [1.565, 6.056, 23.531], [-2.41, 10.628, 23.291], [-1.14, 7.696, 23.896]]}, "structure_relaxed_in_r2scan": {"lattice_angstrom": [[4.014, 5.676, 0.0], [-8.028, 5.676, 0.0], [0.153, 3.868, 43.984]], "species": ["In", "In", "In", "In", "In", "In", "In", "In", "In", "In", "In", "As", "As", "As", "In", "In", "Al", "Al", "Al", "As", "As", "As", "As", "As", "As", "Al", "Al", "Al", "Al", "Al", "Al", "As", "As", "As", "Al", "As", "Al", "As", "Al", "As", "Al", "As", "Al", "As", "Al", "As", "Al", "As", "Al", "As", "Al", "As", "Al", "As", "Al", "As", "Al", "As", "Al", "As", "Al", "As", "Al", "As", "Al", "As", "Al", "As", "Al", "As", "Al", "As", "Al", "As", "Al", "As", "As", "As", "As", "Al", "Al", "Al", "Al", "Al", "Al", "As", "As", "As", "As", "As", "Al", "Al", "Al", "As", "Al", "As", "In", "As", "As", "In", "In", "In", "As", "In", "In", "In", "In", "In", "In", "In", "In", "In", "In", "In", "In", "In", "In", "In", "In", "In", "In", "In", "In"], "cartesian_positions_angstrom": [[1.474, 5.069, -18.701], [-5.823, 5.12, -18.627], [0.559, 8.066, -18.47], [-1.477, 5.857, -17.803], [-4.082, 7.399, -18.079], [-0.289, 1.577, -18.006], [-4.088, 10.029, -16.73], [-2.083, 3.563, -16.002], [-1.202, 9.118, -16.131], [1.102, 3.414, -16.037], [-3.992, 5.61, -14.387], [-1.959, 7.31, -14.253], [-5.996, 7.326, -14.214], [-2.019, 1.655, -14.132], [0.031, 5.575, -14.258], [-4.004, 11.349, -14.178], [-1.967, 8.513, -12.08], [-6.022, 8.485, -12.046], [-2.022, 2.864, -12.005], [-4.009, 4.291, -12.029], [-4.008, 9.875, -11.995], [0.01, 4.224, -11.967], [-1.994, 7.101, -10.058], [2.013, 7.086, -10.028], [-6.02, 7.083, -10.034], [-4.007, 5.692, -10.033], [-4.009, 11.344, -10.03], [0.005, 5.682, -10.014], [-2.0, 8.514, -8.039], [-6.022, 8.512, -8.032], [-2.004, 2.838, -8.027], [-4.007, 4.262, -8.031], [-4.012, 9.928, -8.023], [0.002, 4.256, -8.018], [-4.014, 5.676, -6.021], [-2.007, 7.095, -6.021], [-8.028, 5.676, -6.021], [-6.021, 7.095, -6.021], [0.0, 5.676, -6.021], [-2.007, 1.419, -6.021], [-2.007, 8.514, -4.014], [-4.014, 4.257, -4.014], [-6.021, 8.514, -4.014], [-4.014, 9.934, -4.014], [-2.007, 2.838, -4.014], [0.0, 4.257, -4.014], [-4.014, 5.676, -2.007], [-2.007, 7.095, -2.007], [0.0, 0.0, -2.007], [-6.021, 7.095, -2.007], [0.0, 5.676, -2.007], [-2.007, 1.419, -2.007], [-2.007, 8.514, 0.0], [-4.014, 4.257, 0.0], [-6.021, 8.514, 0.0], [-4.014, 9.934, 0.0], [-2.007, 2.838, 0.0], [0.0, 4.257, 0.0], [-4.014, 5.676, 2.007], [-2.007, 7.095, 2.007], [-8.028, 5.676, 2.007], [-6.021, 7.095, 2.007], [0.0, 5.676, 2.007], [-2.007, 1.419, 2.007], [-2.007, 8.514, 4.014], [-4.014, 4.257, 4.014], [2.007, 2.838, 4.014], [-4.014, 9.934, 4.014], [-2.007, 2.838, 4.014], [0.0, 4.257, 4.014], [-4.014, 5.676, 6.021], [-2.007, 7.095, 6.021], [-8.028, 5.676, 6.021], [-6.021, 7.095, 6.021], [0.0, 5.676, 6.021], [-2.007, 1.419, 6.021], [-0.009, 4.254, 8.019], [-4.011, 4.259, 8.03], [-4.014, 9.936, 8.037], [-2.009, 8.515, 8.038], [-6.024, 8.516, 8.028], [-2.01, 2.832, 8.024], [-0.026, 5.682, 10.015], [-4.005, 5.685, 10.032], [-4.013, 11.35, 10.051], [1.993, 7.067, 10.013], [-6.014, 7.088, 10.033], [-2.013, 7.121, 10.074], [-0.034, 4.208, 11.95], [-3.994, 4.262, 12.026], [-6.039, 8.535, 12.013], [-2.026, 2.796, 12.012], [-1.986, 8.564, 12.081], [-4.019, 9.95, 12.085], [-4.045, 11.431, 14.059], [-1.93, 7.293, 14.182], [-4.033, 5.787, 14.186], [1.997, 7.141, 14.078], [-6.159, 7.282, 14.115], [-0.04, 5.456, 14.296], [-1.576, 3.305, 15.959], [1.42, 3.371, 16.115], [-3.858, 4.577, 16.54], [-1.649, 8.305, 16.612], [-3.873, 10.494, 16.656], [-0.683, 1.764, 18.336], [-5.632, 6.356, 18.082], [-0.411, 6.413, 18.507], [1.875, 4.575, 18.804], [-3.631, 8.374, 18.853], [-2.661, 4.48, 19.139], [-7.2, 7.073, 20.898], [-1.981, 7.112, 21.089], [-0.13, 4.336, 21.423], [-4.81, 9.996, 21.495], [-1.48, 10.096, 20.404], [1.226, 7.596, 20.869], [0.058, 2.191, 23.716], [-4.602, 7.424, 22.916], [-3.19, 4.574, 22.569], [1.603, 5.982, 23.496], [-2.387, 10.52, 23.293], [-1.07, 7.631, 23.87]]}}, {"contact_face": "(112)", "contact_strains_percent": [1.1, -3.4], "area_angstrom2": 45.6, "formula": "Al26As30In24", "electron_barrier_eV": 1.12, "hole_barrier_eV": 0.88, "interface_energy_J_per_m2": 0.43, "k_mesh": [6, 4, 1], "largest_force_eV_per_angstrom": 0.076, "relaxation_settled": true, "thickest_mixed_layer_angstrom": 0.1, "contact_atoms": 24, "contact_atoms_over_3.6_angstrom_from_the_semiconductors": 15, "structure_from_the_learned_potential": {"lattice_angstrom": [[0.0, 5.676, 0.0], [-8.028, 0.0, 0.0], [-2.65, 0.647, 42.615]], "species": ["In", "In", "In", "In", "In", "As", "As", "In", "Al", "As", "Al", "As", "As", "As", "Al", "Al", "Al", "Al", "As", "As", "Al", "As", "Al", "As", "Al", "As", "Al", "As", "Al", "As", "Al", "As", "Al", "As", "Al", "As", "Al", "As", "Al", "As", "Al", "As", "Al", "As", "Al", "As", "Al", "As", "As", "As", "Al", "Al", "Al", "Al", "As", "As", "As", "Al", "As", "Al", "In", "As", "As", "In", "In", "In", "In", "In", "In", "In", "In", "In", "In", "In", "In", "In", "In", "In", "In", "In"], "cartesian_positions_angstrom": [[-1.163, 0.949, -17.509], [-3.859, 4.522, -16.994], [-6.406, 2.682, -16.696], [-1.13, 3.666, -15.902], [-3.981, 5.666, -14.334], [-6.03, 1.6, -14.243], [-2.015, 1.744, -14.181], [-0.054, 5.684, -14.127], [-6.004, 2.841, -12.097], [-4.005, 4.266, -12.063], [-2.011, 2.849, -12.011], [-8.016, 4.217, -11.948], [-6.01, 1.428, -10.069], [-2.009, 1.401, -10.034], [-4.02, 5.674, -10.044], [-8.013, 5.687, -10.001], [-6.014, 2.834, -8.037], [-2.01, 2.836, -8.03], [-4.013, 4.258, -8.035], [-8.023, 4.249, -8.016], [-4.014, 0.0, -6.021], [-6.021, 1.419, -6.021], [0.0, 0.0, -6.021], [-2.007, 1.419, -6.021], [-2.007, 2.838, -4.014], [-4.014, 4.257, -4.014], [-6.021, 2.838, -4.014], [0.0, 4.257, -4.014], [0.0, 0.0, -2.007], [-2.007, 1.419, -2.007], [-4.014, 0.0, -2.007], [-6.021, 1.419, -2.007], [-6.021, 2.838, 0.0], [0.0, 4.257, 0.0], [-2.007, 2.838, 0.0], [-4.014, 4.257, 0.0], [-4.014, 0.0, 2.007], [-6.021, 1.419, 2.007], [0.0, 0.0, 2.007], [-2.007, 1.419, 2.007], [-2.007, 2.838, 4.014], [-4.014, 4.257, 4.014], [-6.021, 2.838, 4.014], [0.0, 4.257, 4.014], [0.0, 0.0, 6.021], [-2.007, 1.419, 6.021], [-4.014, 0.0, 6.021], [-6.021, 1.419, 6.021], [-8.029, 4.249, 8.017], [-4.018, 4.256, 8.032], [-2.014, 2.834, 8.031], [-6.02, 2.834, 8.037], [-8.023, 5.686, 10.004], [-4.03, 5.672, 10.04], [-2.018, 1.4, 10.037], [-6.02, 1.426, 10.07], [-8.03, 4.215, 11.953], [-2.024, 2.848, 12.016], [-4.019, 4.261, 12.053], [-6.019, 2.837, 12.1], [-0.061, 5.686, 14.129], [-2.029, 1.741, 14.186], [-6.051, 1.618, 14.255], [-4.013, 5.68, 14.305], [-1.075, 3.614, 15.934], [-6.378, 2.621, 16.775], [-3.85, 4.458, 16.904], [-1.049, 0.746, 17.423], [-1.038, 3.486, 19.118], [-6.404, 5.431, 18.556], [-3.845, 1.672, 18.368], [-6.455, 2.498, 20.567], [-3.86, 4.434, 20.17], [-1.109, 0.566, 20.697], [-3.804, 1.557, 21.826], [-1.162, 3.342, 22.43], [-6.557, 5.338, 22.184], [-1.136, 0.405, 24.224], [-6.638, 2.385, 24.082], [-3.959, 4.4, 23.53]]}, "structure_relaxed_in_r2scan": {"lattice_angstrom": [[0.0, 5.676, 0.0], [-8.028, 0.0, 0.0], [-3.308, 0.415, 42.691]], "species": ["In", "In", "In", "In", "In", "As", "As", "In", "Al", "As", "Al", "As", "As", "As", "Al", "Al", "Al", "Al", "As", "As", "Al", "As", "Al", "As", "Al", "As", "Al", "As", "Al", "As", "Al", "As", "Al", "As", "Al", "As", "Al", "As", "Al", "As", "Al", "As", "Al", "As", "Al", "As", "Al", "As", "As", "As", "Al", "Al", "Al", "Al", "As", "As", "As", "Al", "As", "Al", "In", "As", "As", "In", "In", "In", "In", "In", "In", "In", "In", "In", "In", "In", "In", "In", "In", "In", "In", "In"], "cartesian_positions_angstrom": [[-0.886, 1.17, -17.727], [-3.865, 4.337, -16.788], [-6.343, 2.77, -16.571], [-1.152, 3.665, -15.99], [-4.009, 5.754, -14.259], [-6.132, 1.56, -14.194], [-2.023, 1.758, -14.215], [-0.143, 5.618, -14.158], [-6.058, 2.842, -12.081], [-4.042, 4.249, -12.062], [-2.039, 2.829, -12.021], [-8.063, 4.221, -11.938], [-6.033, 1.424, -10.059], [-2.041, 1.397, -10.031], [-4.046, 5.664, -10.049], [-8.041, 5.69, -10.0], [-6.029, 2.834, -8.036], [-2.025, 2.835, -8.032], [-4.029, 4.257, -8.032], [-8.038, 4.25, -8.014], [-4.014, 0.0, -6.021], [-6.021, 1.419, -6.021], [0.0, 0.0, -6.021], [-2.007, 1.419, -6.021], [-2.007, 2.838, -4.014], [-4.014, 4.257, -4.014], [-6.021, 2.838, -4.014], [0.0, 4.257, -4.014], [0.0, 0.0, -2.007], [-2.007, 1.419, -2.007], [-4.014, 0.0, -2.007], [-6.021, 1.419, -2.007], [-6.021, 2.838, 0.0], [0.0, 4.257, 0.0], [-2.007, 2.838, 0.0], [-4.014, 4.257, 0.0], [-4.014, 0.0, 2.007], [-6.021, 1.419, 2.007], [0.0, 0.0, 2.007], [-2.007, 1.419, 2.007], [-2.007, 2.838, 4.014], [-4.014, 4.257, 4.014], [-6.021, 2.838, 4.014], [0.0, 4.257, 4.014], [0.0, 0.0, 6.021], [-2.007, 1.419, 6.021], [-4.014, 0.0, 6.021], [-6.021, 1.419, 6.021], [-7.993, 4.247, 8.009], [-3.98, 4.254, 8.029], [-1.977, 2.831, 8.038], [-5.982, 2.833, 8.037], [-7.959, 5.687, 9.994], [-3.963, 5.662, 10.045], [-1.958, 1.397, 10.046], [-5.95, 1.42, 10.057], [-7.935, 4.208, 11.924], [-1.92, 2.836, 12.041], [-3.921, 4.251, 12.056], [-5.925, 2.827, 12.089], [0.084, 5.656, 14.108], [-1.855, 1.754, 14.249], [-5.932, 1.616, 14.237], [-3.862, 5.741, 14.261], [-0.94, 3.702, 15.95], [-6.304, 2.631, 16.76], [-3.812, 4.341, 16.801], [-0.977, 0.786, 17.447], [-1.041, 3.692, 19.167], [-6.271, 5.463, 18.571], [-3.728, 1.662, 18.329], [-6.503, 2.67, 20.428], [-3.762, 4.565, 20.11], [-1.18, 0.827, 20.702], [-3.962, 1.701, 21.667], [-1.463, 3.321, 22.622], [-7.05, 5.269, 22.384], [-1.576, 0.189, 24.443], [-7.111, 2.1, 24.275], [-4.326, 4.53, 23.327]]}}, {"contact_face": "(110)", "contact_strains_percent": [5.0, -5.4], "area_angstrom2": 68.4, "formula": "Al38As43In36", "electron_barrier_eV": 1.15, "hole_barrier_eV": 0.84, "interface_energy_J_per_m2": 0.39, "k_mesh": [4, 4, 1], "largest_force_eV_per_angstrom": 0.065, "relaxation_settled": true, "thickest_mixed_layer_angstrom": 2.1, "contact_atoms": 36, "contact_atoms_over_3.6_angstrom_from_the_semiconductors": 23, "structure_from_the_learned_potential": {"lattice_angstrom": [[4.014, 5.676, 0.0], [-8.028, 5.676, 0.0], [-1.873, 1.55, 41.968]], "species": ["In", "In", "In", "In", "In", "In", "In", "In", "As", "In", "In", "In", "As", "As", "Al", "In", "As", "As", "Al", "Al", "Al", "As", "As", "As", "As", "As", "Al", "Al", "Al", "Al", "Al", "Al", "As", "As", "As", "Al", "As", "Al", "As", "Al", "As", "Al", "As", "Al", "As", "Al", "As", "Al", "As", "Al", "As", "Al", "As", "Al", "As", "Al", "As", "Al", "As", "Al", "As", "Al", "As", "Al", "As", "Al", "As", "Al", "As", "Al", "As", "Al", "As", "Al", "As", "Al", "As", "As", "As", "As", "Al", "Al", "Al", "Al", "Al", "As", "Al", "As", "As", "Al", "As", "As", "As", "In", "In", "In", "In", "In", "In", "In", "In", "In", "In", "In", "In", "In", "In", "In", "In", "In", "In", "In", "In", "In", "In", "In", "In"], "cartesian_positions_angstrom": [[2.832, 3.3, -19.014], [-3.42, 2.719, -19.01], [-6.241, 4.531, -18.796], [-0.251, 5.64, -18.684], [-0.661, 0.721, -18.385], [-2.895, 7.094, -18.333], [-3.918, 4.762, -16.873], [-1.729, 2.69, -16.441], [0.129, 4.568, -16.262], [-2.502, 9.111, -15.946], [-5.543, 9.006, -16.11], [-4.01, 11.188, -14.281], [-6.048, 7.273, -14.168], [-1.953, 7.268, -14.084], [-0.026, 5.81, -14.15], [-4.019, 5.639, -14.167], [1.973, 7.164, -14.116], [-0.001, 4.333, -12.136], [-6.041, 8.543, -12.067], [-1.963, 2.859, -12.068], [-2.005, 8.49, -11.979], [-4.004, 4.202, -11.985], [-3.998, 9.893, -11.976], [2.025, 7.106, -10.06], [-6.031, 7.103, -10.062], [-2.0, 7.068, -10.0], [0.017, 5.678, -10.063], [-4.02, 5.682, -10.028], [-4.012, 11.354, -10.018], [-2.001, 2.841, -8.036], [-6.02, 8.51, -8.035], [-2.006, 8.516, -8.016], [0.009, 4.261, -8.045], [-4.015, 4.255, -8.026], [-4.014, 9.929, -8.02], [-4.014, 5.676, -6.021], [-2.007, 7.095, -6.021], [-8.028, 5.676, -6.021], [-6.021, 7.095, -6.021], [0.0, 5.676, -6.021], [-2.007, 1.419, -6.021], [-2.007, 8.514, -4.014], [-4.014, 4.257, -4.014], [-6.021, 8.514, -4.014], [-4.014, 9.934, -4.014], [-2.007, 2.838, -4.014], [0.0, 4.257, -4.014], [-4.014, 5.676, -2.007], [-2.007, 7.095, -2.007], [0.0, 0.0, -2.007], [-6.021, 7.095, -2.007], [0.0, 5.676, -2.007], [-2.007, 1.419, -2.007], [-2.007, 8.514, 0.0], [-4.014, 4.257, 0.0], [-6.021, 8.514, 0.0], [-4.014, 9.934, 0.0], [-2.007, 2.838, 0.0], [0.0, 4.257, 0.0], [-4.014, 5.676, 2.007], [-2.007, 7.095, 2.007], [-8.028, 5.676, 2.007], [-6.021, 7.095, 2.007], [0.0, 5.676, 2.007], [-2.007, 1.419, 2.007], [-2.007, 8.514, 4.014], [-4.014, 4.257, 4.014], [2.007, 2.838, 4.014], [-4.014, 9.934, 4.014], [-2.007, 2.838, 4.014], [0.0, 4.257, 4.014], [-4.014, 5.676, 6.021], [-2.007, 7.095, 6.021], [-8.028, 5.676, 6.021], [-6.021, 7.095, 6.021], [0.0, 5.676, 6.021], [-2.007, 1.419, 6.021], [-4.014, 9.924, 8.03], [-4.007, 4.253, 8.027], [-0.015, 4.269, 8.053], [-6.034, 8.537, 8.004], [-2.0, 8.508, 8.035], [-2.011, 2.835, 8.03], [-4.034, 11.375, 10.008], [-4.021, 5.692, 10.012], [-6.032, 7.074, 9.954], [0.008, 5.659, 10.092], [1.996, 7.106, 10.045], [-2.003, 7.102, 10.071], [-2.011, 8.637, 11.999], [-4.118, 4.448, 12.114], [-3.976, 10.076, 12.093], [0.021, 4.406, 12.252], [-6.008, 8.377, 12.251], [-2.072, 2.794, 12.366], [-7.844, 5.931, 14.275], [-4.825, 6.297, 13.962], [0.835, 6.334, 13.966], [-2.079, 7.341, 14.424], [-2.61, 4.679, 15.95], [2.009, 4.592, 16.103], [-5.648, 4.222, 16.064], [-0.274, 6.955, 16.771], [-4.079, 7.911, 16.799], [-0.334, 2.77, 15.689], [-0.912, 4.976, 18.908], [2.035, 7.778, 18.423], [-4.008, 5.45, 18.67], [-1.835, 8.636, 19.084], [-6.701, 8.407, 18.559], [-3.712, 11.317, 17.724], [0.068, 7.21, 20.957], [-2.716, 4.935, 21.464], [-4.342, 8.034, 20.673], [-6.48, 5.746, 20.605], [2.378, 5.171, 20.177], [-0.413, 2.792, 21.258]]}, "structure_relaxed_in_r2scan": {"lattice_angstrom": [[4.014, 5.676, 0.0], [-8.028, 5.676, 0.0], [-1.695, 1.43, 42.018]], "species": ["In", "In", "In", "In", "In", "In", "In", "In", "As", "In", "In", "In", "As", "As", "Al", "In", "As", "As", "Al", "Al", "Al", "As", "As", "As", "As", "As", "Al", "Al", "Al", "Al", "Al", "Al", "As", "As", "As", "Al", "As", "Al", "As", "Al", "As", "Al", "As", "Al", "As", "Al", "As", "Al", "As", "Al", "As", "Al", "As", "Al", "As", "Al", "As", "Al", "As", "Al", "As", "Al", "As", "Al", "As", "Al", "As", "Al", "As", "Al", "As", "Al", "As", "Al", "As", "Al", "As", "As", "As", "As", "Al", "Al", "Al", "Al", "Al", "As", "Al", "As", "As", "Al", "As", "As", "As", "In", "In", "In", "In", "In", "In", "In", "In", "In", "In", "In", "In", "In", "In", "In", "In", "In", "In", "In", "In", "In", "In", "In", "In"], "cartesian_positions_angstrom": [[2.837, 3.458, -19.147], [-3.418, 2.842, -19.08], [-6.157, 4.618, -18.722], [-0.263, 5.754, -18.605], [-0.57, 0.785, -18.356], [-3.085, 7.099, -18.413], [-3.87, 4.752, -16.804], [-1.774, 2.64, -16.427], [0.072, 4.547, -16.239], [-2.523, 8.982, -16.007], [-5.597, 8.953, -16.197], [-3.999, 11.127, -14.334], [-6.067, 7.255, -14.195], [-1.918, 7.272, -14.046], [-0.012, 5.777, -14.122], [-3.99, 5.672, -14.134], [1.993, 7.123, -14.088], [0.006, 4.31, -12.112], [-6.036, 8.52, -12.078], [-1.957, 2.841, -12.056], [-1.999, 8.506, -11.958], [-3.989, 4.2, -11.964], [-4.006, 9.88, -11.976], [2.023, 7.095, -10.048], [-6.027, 7.093, -10.066], [-1.992, 7.07, -9.992], [0.016, 5.669, -10.054], [-4.009, 5.684, -10.019], [-4.013, 11.347, -10.027], [-2.002, 2.837, -8.035], [-6.019, 8.503, -8.041], [-2.003, 8.517, -8.014], [0.01, 4.255, -8.038], [-4.012, 4.257, -8.02], [-4.013, 9.928, -8.022], [-4.014, 5.676, -6.021], [-2.007, 7.095, -6.021], [-8.028, 5.676, -6.021], [-6.021, 7.095, -6.021], [0.0, 5.676, -6.021], [-2.007, 1.419, -6.021], [-2.007, 8.514, -4.014], [-4.014, 4.257, -4.014], [-6.021, 8.514, -4.014], [-4.014, 9.934, -4.014], [-2.007, 2.838, -4.014], [0.0, 4.257, -4.014], [-4.014, 5.676, -2.007], [-2.007, 7.095, -2.007], [0.0, 0.0, -2.007], [-6.021, 7.095, -2.007], [0.0, 5.676, -2.007], [-2.007, 1.419, -2.007], [-2.007, 8.514, 0.0], [-4.014, 4.257, 0.0], [-6.021, 8.514, 0.0], [-4.014, 9.934, 0.0], [-2.007, 2.838, 0.0], [0.0, 4.257, 0.0], [-4.014, 5.676, 2.007], [-2.007, 7.095, 2.007], [-8.028, 5.676, 2.007], [-6.021, 7.095, 2.007], [0.0, 5.676, 2.007], [-2.007, 1.419, 2.007], [-2.007, 8.514, 4.014], [-4.014, 4.257, 4.014], [2.007, 2.838, 4.014], [-4.014, 9.934, 4.014], [-2.007, 2.838, 4.014], [0.0, 4.257, 4.014], [-4.014, 5.676, 6.021], [-2.007, 7.095, 6.021], [-8.028, 5.676, 6.021], [-6.021, 7.095, 6.021], [0.0, 5.676, 6.021], [-2.007, 1.419, 6.021], [-4.014, 9.92, 8.02], [-4.017, 4.245, 8.012], [-0.02, 4.27, 8.058], [-6.038, 8.541, 8.002], [-2.007, 8.5, 8.038], [-2.016, 2.836, 8.028], [-4.033, 11.38, 9.989], [-4.043, 5.675, 9.995], [-6.038, 7.081, 9.94], [-0.004, 5.648, 10.109], [1.985, 7.086, 10.018], [-2.022, 7.084, 10.062], [-2.038, 8.627, 11.981], [-4.132, 4.41, 12.078], [-3.989, 10.079, 12.071], [0.001, 4.396, 12.29], [-5.998, 8.367, 12.264], [-2.104, 2.762, 12.337], [-7.869, 5.948, 14.254], [-4.817, 6.251, 13.928], [0.805, 6.331, 14.028], [-2.139, 7.371, 14.443], [-2.639, 4.696, 16.14], [2.056, 4.575, 16.1], [-5.665, 4.254, 16.049], [-0.337, 7.093, 16.774], [-4.063, 7.835, 16.866], [-0.344, 2.883, 15.483], [-0.778, 5.109, 19.0], [2.012, 7.957, 18.454], [-3.9, 5.322, 18.895], [-1.859, 8.683, 19.163], [-6.778, 8.408, 18.455], [-3.724, 11.356, 17.635], [0.2, 7.398, 21.036], [-2.51, 4.959, 21.592], [-4.372, 7.93, 20.59], [-6.6, 5.647, 20.575], [2.348, 5.187, 19.962], [-0.276, 2.698, 21.314]]}}], "notes_on_the_results": {"notes": ["in cells 1, 2, 3 and 4 the two interfaces together are rich in the semiconductor's anions, as the search could choose among a face's endings and add atoms; a real contact with fewer to draw on could have another barrier", "in 2 of its 4 cells the two crystals have mixed, so the interface isn't abrupt: the barrier there is that of the mixed layer found, and not of the contact's own crystal and face, and the interface energy includes the heat of that reaction, as far as this thin cell and short search let it go", "the search could add or remove atoms at the chemical potentials given, as if from a reservoir, and the interface energy includes what that gained; had the two crystals been their only source, with pure elements left over, the same cells would give 0.80 J/m², or less if those elements reacted in turn", "in cells 2 and 4 the thin contact has sheared, changed its structure or lost its order, as most atoms in its middle have left its crystal's sites, and the interface energy includes what that gained", "the learned potential has this contact's own cell up to 4% from r²SCAN's, so its choice of cells, and the strain energy that the interface energy rests on, are less sure"]}, "run_times": ["structure search with the learned potential PET-MAD, 8 runs (74 to 153 atoms): 248 to 707 s each on 16 vCPUs (AMD EPYC, Intel Xeon).", "r²SCAN relaxation in our DFT code, 4 runs (74 to 123 atoms): 96 to 174 s each on 16 vCPUs (AMD EPYC, Intel Xeon).", "r²SCAN single point in our DFT code (74 atoms): 200 s on 16 vCPUs (AMD EPYC).", "r²SCAN single point in our DFT code, 3 runs (80 to 123 atoms): 92 to 241 s each on 16 vCPUs (AMD EPYC, Intel Xeon)."]}